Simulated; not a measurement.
{"formula": "FrAuO2", "space_group": "Cmcm", "property": "electric field gradients and quadrupole couplings", "method": {"name": "r²SCAN+rVV10", "program": "dft", "known_error": "These runs use's own PAW data, which differ from the ground state's."}, "notes": ["The gradients are for atoms at rest. Vzz is the tensor's principal value of largest size. A coupling is the size of eQVzz/h, for the isotope's tabulated quadrupole moment Q (Stone, IAEA, INDC(NDS)-0833, 2021).", "Spin–orbit coupling is left out, which can move the gradients at and beside Au. In our tests it moved some heavy elements' by next to nothing, and Bi's in Bi₂Se₃ by over half.", "We haven't compared a gradient at Fr with measurement, so the known error doesn't cover it.", "The remaining notes are on the crystal's structure and ground state.", "Nearly all the compounds of Fr from which the hull is built are copies of like elements' compounds, so a missing competing phase is likelier than usual.", "In our tests on compounds of Rh, Ir, Pd, Pt or Au with oxygen or a halogen, the gap in r²SCAN+rVV10 was typically 30 to 50% narrower than HSE06's, which may itself be too wide."], "values": {"sites": {"Fr": {"Vzz_1e21_V_per_m2": 10.8, "asymmetry": 0.01}, "Au": {"Vzz_1e21_V_per_m2": -14.6, "asymmetry": 0.72, "Vzz_axis": "along c", "isotope": "197Au", "quadrupole_coupling_size_MHz": 192, "highest_NQR_line_MHz": 104}, "O": {"Vzz_1e21_V_per_m2": -14.1, "asymmetry": 0.36, "isotope": "17O", "quadrupole_coupling_size_MHz": 8.76, "highest_NQR_line_MHz": 2.56}}}, "structure": {"cell": {"a": 5.185, "b": 12.739, "c": 6.046}, "sites": [["Fr", "4c", 0, 0.1927, 0.25], ["Au", "4c", 0, 0.4977, 0.25], ["O", "8f", 0, 0.3964, 0.5043]], "relaxed_in": "r²SCAN+rVV10", "starting_structure": "a guess, made by putting other elements into another crystal's structure, with its cell estimated from like compounds, by learned potentials and a fit to DFT's volumes"}, "ground_state": {"method": "r²SCAN+rVV10", "program": "dft", "energy_above_hull_meV_per_atom": 0, "magnetic_order": "none"}, "notes_on_the_results": {"notes": ["By Löwdin's projections in the DFT code, Au's d orbitals hold 9.00 electrons, and dxy + dx²−y² − (dxz + dyz)/2 − dz² is +0.39, with z along the axis of Vzz. These counts move charge from anions to cations, so they compare only between sites with like neighbours, and to about 0.03 electron. A positive imbalance makes Vzz more positive, but uneven p orbitals, which aren't counted, often outweigh it.", "The gradient at Au is less sure than the known error says. Those of linear gold(I) were 11 to 38% too small, and those of square-planar gold(III) up to 1.9 mm/s off, most of all where the measured one is near zero."]}, "run_times": {"this_property": ["r²SCAN+rVV10 single point with electric field gradients (8 atoms, 200 k-points): 13 s on 4 vCPUs (Intel Xeon).", "r²SCAN+rVV10 single point (8 atoms, 200 k-points): 14 s on 4 vCPUs (AMD EPYC).", "Together these used 1.8 vCPU-minutes."]}}